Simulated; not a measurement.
{"formula": "Rh2S3", "space_group": "Pbcn", "property": "Seebeck coefficient against doping and temperature", "of": {"carriers": "holes"}, "method": {"name": "Boltzmann equation at a constant relaxation time, on r²SCAN's bands with spin–orbit coupling", "program": "The DFT code and BoltzTraP2 26.3.1", "known_error": "In our tests on 18 doped crystals with gaps under 1 eV in r²SCAN, it missed 76 measured coefficients by 24 μV/K in the median, and nine in ten by under 100. Our checks add no k-points between the lines that a note describes, so a value can occasionally be off by several times what they show, above all where many bands cross near an edge, as in a supercell."}, "notes": ["The undoped values hang on the gap, and the coefficient above all on the assumption that electrons and holes have the same relaxation time. At 300 K they hold only for a perfect crystal, since a real one's defects can outnumber so few carriers.", "Each mass is that of one parabolic band with as many holes and the same conductivity or Seebeck coefficient. Those are of the holes alone, and count the undoped crystal's own among them.", "The values without an axis are for grains of all orientations side by side.", "While one sign of carrier conducts, the coefficient depends on how the relaxation time changes with energy, and not on its length. The second set of values has scattering in proportion to the density of states, which in doped crystals missed measurements by more, nearly always falling short, and sometimes had the wrong sign.", "Doping only moves the Fermi level in the static crystal's bands, which is crude at 10²¹ per cm³. Phonon drag and polarons are left out, and whether the crystal can be so doped or so heated isn't calculated."], "caution": "Some of these results are doubtful; see the notes after them.", "values": {"net_doping_per_cm3": [1e+18, 1e+19, 1e+20, 1e+21], "seebeck_coefficient_microvolt_per_K": {"300 K": [466, 272, 110, 72], "600 K": [192, 371, 219, 126], "900 K": [33, 122, 283, 165]}, "seebeck_coefficient_with_scattering_by_density_of_states_microvolt_per_K": {"300 K": [408, 215, 54, -10], "600 K": [338, 296, 119, 9], "900 K": [197, 218, 174, 43]}, "seebeck_coefficient_by_axis_microvolt_per_K": {"a": {"300 K": [474, 280, 124, 94], "600 K": [73, 390, 258, 157], "900 K": [66, 156, 327, 195]}, "b": {"300 K": [460, 267, 106, 71], "600 K": [228, 368, 213, 115], "900 K": [1, 94, 268, 148]}, "c": {"300 K": [466, 272, 108, 61], "600 K": [226, 366, 208, 115], "900 K": [34, 121, 270, 156]}}, "conductivity_over_relaxation_time_1e18_per_ohm_m_s": {"300 K": [0.035, 0.35, 3.0, 18], "600 K": [0.087, 0.28, 2.5, 17], "900 K": [0.67, 0.72, 2.1, 16]}, "conductivity_over_relaxation_time_by_axis_1e18_per_ohm_m_s": {"a": {"300 K": [0.017, 0.17, 1.5, 14], "600 K": [0.059, 0.16, 1.5, 14], "900 K": [0.48, 0.5, 1.5, 14]}, "b": {"300 K": [0.03, 0.29, 2.4, 14], "600 K": [0.065, 0.23, 2.0, 13], "900 K": [0.52, 0.56, 1.6, 12]}, "c": {"300 K": [0.06, 0.59, 5.1, 26], "600 K": [0.14, 0.46, 4.0, 25], "900 K": [1.0, 1.1, 3.3, 23]}}, "undoped_seebeck_coefficient_microvolt_per_K": {"300 K": 185, "600 K": 65, "900 K": 22}, "undoped_seebeck_coefficient_with_scattering_by_density_of_states_microvolt_per_K": {"300 K": 577, "600 K": 304, "900 K": 194}, "undoped_seebeck_coefficient_by_axis_microvolt_per_K": {"a": {"300 K": -338, "600 K": -69, "900 K": 55}, "b": {"300 K": 526, "600 K": 109, "900 K": -10}, "c": {"300 K": 343, "600 K": 109, "900 K": 23}}, "undoped_conductivity_over_relaxation_time_1e18_per_ohm_m_s": {"300 K": 0.00035, "600 K": 0.079, "900 K": 0.67}, "undoped_conductivity_over_relaxation_time_by_axis_1e18_per_ohm_m_s": {"a": {"300 K": 0.0003, "600 K": 0.058, "900 K": 0.47}, "b": {"300 K": 0.00023, "600 K": 0.058, "900 K": 0.52}, "c": {"300 K": 0.00052, "600 K": 0.12, "900 K": 1.0}}, "undoped_carriers_of_each_sign_per_cm3": {"300 K": 6200000000000000.0, "600 K": 1.7e+18, "900 K": 1.8e+19}, "fermi_level_below_the_valence_band_top_eV": {"300 K": [-0.08, -0.01, 0.08, 0.25], "600 K": [-0.18, -0.1, 0.04, 0.23], "900 K": [-0.17, -0.15, -0.03, 0.19]}, "conductivity_mass_in_electron_masses": {"300 K": [0.8, 0.81, 0.93, 1.6], "600 K": [1.0, 1.0, 1.1, 1.6], "900 K": [1.3, 1.3, 1.4, 1.7]}, "seebeck_mass_in_electron_masses": {"300 K": [0.81, 0.81, 0.87, 2.5], "600 K": [1.1, 1.1, 1.2, 2.4], "900 K": [1.6, 1.6, 1.7, 2.4]}, "highest_power_factor_over_relaxation_time_1e10_W_per_m_K2_s": {"300 K": 9.3, "600 K": 28, "900 K": 44}, "doping_at_that_power_factor_per_cm3": {"300 K": 1e+21, "600 K": 1e+21, "900 K": 1e+21}, "seebeck_coefficient_at_that_power_factor_microvolt_per_K": {"300 K": 72, "600 K": 126, "900 K": 165}, "with_a_coefficient_of_at_least_100_microvolt_per_K": {"highest_power_factor_over_relaxation_time_1e10_W_per_m_K2_s": {"300 K": 3.8}, "doping_at_that_power_factor_per_cm3": {"300 K": 6e+19}, "seebeck_coefficient_at_that_power_factor_microvolt_per_K": {"300 K": 136}}, "gap_of_these_bands_eV": 0.45}, "structure": {"cell": {"a": 8.514, "b": 6.005, "c": 6.163}, "sites": [["Rh", "8d", 0.1064, 0.2487, 0.0327], ["S", "4c", 0, 0.548, 0.25], ["S", "8d", 0.1515, 0.1092, 0.3935]], "relaxed_in": "r²SCAN", "starting_structure": "a measured one from the Crystallography Open Database"}, "ground_state": {"method": "r²SCAN", "program": "dft", "energy_above_hull_meV_per_atom": 0, "magnetic_order": "none"}, "notes_on_the_results": {"notes": ["The undoped crystal's own electrons and holes change the coefficient by 10 μV/K or more up to 10¹⁹ per cm³ at 600 K and up to 10²⁰ at 900 K, and the second set's often at heavier doping and lower temperature too. Those values hang on the gap, and on giving electrons and holes the same relaxation time. r²SCAN usually makes a gap too narrow.", "The bands have a gap of 0.45 eV, against a gap of 0.46 eV without spin–orbit coupling.", "Within 0.3 eV of their top, the valence bands have maxima at Γ (one valley) and at Γ (one valley, 0.23 eV lower).", "The sums count the calculated bands' states within 1.2 eV of the band edges, with BoltzTraP2's limit on the Fermi function's argument (fd._FD_XMAX) set to 60. For the second set, our script finds the mean squared velocity at each energy in bins of 0.005 meV, on up to eight randomly shifted k-meshes.", "BoltzTraP2 interpolated the bands from 440 k-points that symmetry leaves distinct, and misses further points near the edges by about 1 meV. The crystal's lattice planes lie up to 8.5 Å apart, so each k-point near a band edge was put on a line of 12 across the zone, at right angles to those planes. As a check, the sums were repeated with lines of half as many, and with a Fourier series that is smoother from one line to the next, each time with other random shifts. That changes the given tables of Seebeck coefficients and conductivities by 3% or less, with a coefficient's size taken as at least 86 μV/K and at most 500.", "The highest power factor is sought among the dopings of 10¹⁷ to 10²¹ per cm³ that give the coefficient the carriers' own sign, and leave the Fermi level within 0.5 eV of the gap. At 300, 600 and 900 K it is still rising at one of those limits. At 300 K its coefficient is under 100 μV/K in size, so the carriers' own conduction of heat would leave a poor thermoelectric.", "The remaining notes are on the crystal's structure and ground state.", "In r²SCAN, a gap as narrow as this crystal's is often half the real one, or less."]}, "run_times": {"this_property": ["r²SCAN+SOC single point with band energies, 3 runs (20 atoms, 72 k-points): from 17 s (bands at 32 k-points) to 1.8 min (bands at 44 k-points) on 16 vCPUs, summing to 3.8 min.", "r²SCAN+SOC single point with band energies, 2 runs (20 atoms, 72 k-points, bands at 140 k-points): 69 s to 1.7 min each on 16 vCPUs (Intel Xeon).", "BoltzTraP2, band interpolation and Boltzmann transport, 3 runs (20 atoms, 17 bands): from 16 s (440 irreducible k-points) to 17 s (297 irreducible k-points) on 4 vCPUs (AMD EPYC), summing to 50 s.", "BoltzTraP2, band interpolation and search for valleys (20 atoms, 17 bands, 166 irreducible k-points): 2 s on 4 vCPUs (AMD EPYC).", "Together these used 1.8 vCPU-hours."]}}